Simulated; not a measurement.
{"formula": "TaVO4", "space_group": "I4_1md", "property": "vacancy", "of": {"defect": "V vacancy", "charge": 0}, "method": {"name": "r²SCAN+U (U = 1 eV on V) supercell, relaxed in a fixed cell", "program": "dft", "known_error": ""}, "notes": ["It is in a ferromagnetic supercell of 96 atoms that repeats every 11.2 Å.", "With a U, the energy of elemental V has a shift that is fitted to measured formation enthalpies.", "In the compound the chemical potential of V is at most its element's, and wherever it is lower, the vacancy costs less by as much.", "Only the neutral defect was calculated, though in a crystal with a gap a charged one may cost less.", "The values leave out spin–orbit coupling.", "The remaining notes are on the crystal's structure and ground state.", "In our tests on oxides, the gap in r²SCAN with a U missed measured ones by 0.5 eV on average, and was about as often too wide as too narrow.", "r²SCAN+U can choose the wrong magnetic order, or give one to a crystal that really has none."], "values": {"formation_energy_with_its_atom_put_in_its_element_eV": 5.6, "element_as": "V's fitted energy", "change_of_net_moment_muB": -5.0}, "structure": {"cell": {"a": 6.614, "c": 6.091}, "sites": [["Ta", "4a", 0, 0, 0], ["V", "4a", 0, 0, 0.4883], ["O", "8b", 0, 0.2991, 0.4809], ["O", "8b", 0, 0.3022, 0.9947]], "relaxed_in": "r²SCAN+U (U = 1 eV on V)", "starting_structure": "a calculated one from the Materials Project"}, "ground_state": {"method": "r²SCAN+U", "program": "dft", "energy_above_hull_meV_per_atom": 0, "magnetic_order": "ferromagnetic"}, "notes_on_the_results": {"notes": ["Relaxing moves the nearest atoms: 6 O by 0.16 Å outwards on average.", "The crystal's gap in r²SCAN+U is 1.26 eV, and the vacancy leaves 3.0 empty states in it, about 0.9 eV above the valence band. Further empty levels lie down to about 0.2 eV under the conduction band.", "If V's charge in the crystal is +3, as was assumed, its vacancy leaves three holes. A U can hold them on single atoms, so relaxations were started with them on chosen atoms, and with none chosen. In the lowest, they go mainly to 3 V at 3.6 Å from the empty site. The moment within those atoms' spheres is 0.8 μB, against 1.5 in the crystal. Of the three starts, two ended in that state. The start with none chosen ended with them on 2 V at 3.6 Å and 1 V at 6.6 Å, 0.17 eV higher. No start put a lone hole on a single anion. Other placements may be lower.", "A learned potential (PET-OMat) gave DFT its first guess, and found no other low minimum by pushing the atoms around this vacancy. Five further starting structures for DFT had a new bond or two between the vacancy's anions, or one anion moved into the empty site. Those gave no clearly lower form. Also relaxed: the same site from a starting structure with bonded anions, 0.13 eV higher (its largest move is O's 0.24 Å)."]}, "run_times": {"this_property": ["The learned potential PET-OMat, relaxations of a supercell with a vacancy (95 atoms, 1 defect position): 66 s on 16 vCPUs (Intel Xeon).", "r²SCAN+U relaxation in a fixed cell, 22 runs (2×2×2 k-mesh, spin-polarised): from 1.7 min (96 atoms, 6 steps) to 15 min (95 atoms, 15 steps) on 16 vCPUs, summing to 2.4 h.", "r²SCAN+U single point, 2 runs (12 atoms, spin-polarised): 10 s (4×4×4 k-mesh) and 17 s (6×6×6 k-mesh) on 4 vCPUs (AMD EPYC).", "r²SCAN+U single point, 2 runs (95 atoms, 3×3×3 k-mesh, spin-polarised): 2.6 min each on 16 vCPUs (AMD EPYC).", "Together these used 40 vCPU-hours.", "Its runs, timed or not, include those on the perfect crystal, but not any shared ones behind its element's energy."]}}